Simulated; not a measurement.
{"formula": "CeNiPdP2", "space_group": "P4/nmm", "property": "band gap", "method": {"name": "HSE06, without phonons or spin–orbit coupling", "program": "dft", "known_error": "In our tests HSE06 closed several narrow gaps, of up to 0.3 eV, and an optical one of 0.75 eV. A zero can also be false where the real crystal has a lower symmetry."}, "notes": ["The run keeps the crystal's symmetry, so it could miss a gap that needs orbitals or charges to order.", "The remaining notes are on the crystal's structure and ground state.", "r²SCAN leaves the 4f electron of trivalent Ce at the Fermi level, which can make an insulator a metal. A partly filled 4f shell has several states in r²SCAN, and a calculation can end in one that is up to 0.1 eV per atom above the lowest.", "r²SCAN can give a metal moments that are too large, or that the real one lacks, and can choose the wrong order."], "caution": "The crystal's structure or ground state is in some doubt; see the notes after the results.", "values": {"band_gap_eV": 0.0, "sizes_of_the_largest_moments_within_atomic_spheres_μB": {"Ce": 0.96, "Ni": 0.14}}, "structure": {"origin_choice": 2, "cell": {"a": 4.171, "c": 9.248}, "sites": [["Ce", "2c", 0.25, 0.25, 0.2616], ["Ni", "2c", 0.25, 0.25, 0.6043], ["Pd", "2a", 0.75, 0.25, 0], ["P", "2b", 0.75, 0.25, 0.5], ["P", "2c", 0.25, 0.25, 0.8503]], "relaxed_in": "r²SCAN", "starting_structure": "a guess, made by putting other elements into another crystal's structure, and relaxing or resizing it with learned potentials"}, "ground_state": {"method": "r²SCAN", "program": "dft", "energy_above_hull_meV_per_atom": 0, "band_gap_eV": 0.0, "magnetic_order": "antiferromagnetic"}, "notes_on_the_results": {"notes": ["The remaining notes are on the crystal's structure and ground state.", "In its magnetic order, a distortion strains the crystal by up to 0.6% and shifts atoms by up to 0.02 Å, which is averaged out in the structure that is given."]}, "run_times": {"this_property": ["HSE06 single point with band energies, 2 runs (20 atoms, 72 k-points, bands at 11 k-points, spin-polarised): 31 to 60 min each on 32 vCPUs (Intel Xeon).", "PBEsol+U single point, 2 runs (20 atoms, 8 k-points, spin-polarised): 62 to 76 s each on 4 vCPUs (Intel Xeon).", "PBEsol+U search for the lowest filling of the orbitals (20 atoms, 8 k-points, spin-polarised, light settings): 3.2 min on 4 vCPUs (Intel Xeon).", "Together these used 49 vCPU-hours."]}}